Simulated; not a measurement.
{"formula": "KCrP2SeS6", "space_group": "C2", "property": "electric field gradients and quadrupole couplings", "method": {"name": "r²SCAN+rVV10", "program": "dft", "known_error": "In our tests on 74 crystals, none a known magnet or with a U, 83 quadrupole couplings lay typically 10% from the measured ones, but small ones can be far off, and in four salts with nearly degenerate d orbitals Fe's Mössbauer splittings were mostly 1.6 to 3 times too large."}, "notes": ["The gradients are for atoms at rest. Vzz is the tensor's principal value of largest size. A coupling is the size of eQVzz/h, for the isotope's tabulated quadrupole moment Q (Stone, IAEA, INDC(NDS)-0833, 2021). A site's number counts its element's sites in the structure's order.", "The gradients are those of the magnetic state, whose order, uneven filling of the orbitals or slight distortion can give a site a gradient or an asymmetry that the structure's symmetry forbids. Where it makes a site's atoms differ, the largest is given. An NQR line leaves out the hyperfine field of that order, which would split it.", "The remaining notes are on the crystal's structure and ground state.", "Without a U, the gap in r²SCAN+rVV10 of a compound with moments on an open d shell can be several times too narrow.", "r²SCAN+rVV10 can choose the wrong magnetic order, or give one to a crystal that really has none."], "structure": {"cell": {"a": 8.728, "b": 9.534, "c": 6.346, "beta": 97.53}, "sites": [["K", "2a", 0, 0, 0], ["Cr", "2b", 0, 0.3743, 0.5], ["P", "4c", 0.207, 0.7222, 0.5817], ["Se", "2b", 0, 0.8689, 0.5], ["S", "4c", 0.1472, 0.5468, 0.728], ["S", "4c", 0.1544, 0.3455, 0.2141], ["S", "4c", 0.1792, 0.2024, 0.6744]], "relaxed_in": "r²SCAN+rVV10", "starting_structure": "a calculated one from the Open Quantum Materials Database"}, "values": {"sites": {"K": {"Vzz_1e21_V_per_m2": 1.24, "asymmetry": 0.79, "Vzz_axis": "along b", "isotope": "39K", "quadrupole_coupling_size_MHz": 1.81, "highest_NQR_line_MHz": 0.994}, "Cr": {"Vzz_1e21_V_per_m2": -0.88, "asymmetry": 0.02, "isotope": "53Cr", "quadrupole_coupling_size_MHz": 3.2, "highest_NQR_line_MHz": 1.6}, "P": {"Vzz_1e21_V_per_m2": 2.34, "asymmetry": 0.39}, "Se": {"Vzz_1e21_V_per_m2": -46.6, "asymmetry": 0.47}, "S1": {"Vzz_1e21_V_per_m2": 18.0, "asymmetry": 0.43, "isotope": "33S", "quadrupole_coupling_size_MHz": 30.2, "highest_NQR_line_MHz": 15.6}, "S2": {"Vzz_1e21_V_per_m2": 16.7, "asymmetry": 0.49, "isotope": "33S", "quadrupole_coupling_size_MHz": 28.0, "highest_NQR_line_MHz": 14.6}, "S3": {"Vzz_1e21_V_per_m2": 17.1, "asymmetry": 0.61, "isotope": "33S", "quadrupole_coupling_size_MHz": 28.6, "highest_NQR_line_MHz": 15.2}}}, "ground_state": {"method": "r²SCAN+rVV10", "program": "dft", "energy_above_hull_meV_per_atom": 1, "magnetic_order": "antiferromagnetic"}, "run_times": {"this_property": ["r²SCAN+rVV10 single point with electric field gradients (22 atoms, 80 k-points, spin-polarised): 1.8 min on 16 vCPUs (Intel Xeon)."]}}